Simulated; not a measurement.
{"formula": "K2CuGa3Se6", "space_group": "C2/c", "property": "relaxed structure and ground state", "method": {"name": "r²SCAN0", "program": "dft", "in_general": "The crystal is relaxed with density functional theory in a plane-wave PAW code, using r²SCAN0, a hybrid of r²SCAN with a quarter of exact exchange, with spin. DFT starts from a learned potential's guess (PET-MAD or PET-OMat) where that lies near the starting structure, and from the starting structure too where the guess goes far. A few collinear magnetic orders are tried wherever a moment survives, and the relaxation keeps the starting symmetry unless such an order lowers it. All this is at 0 K, for perfectly ordered crystals, without zero-point energy, spin–orbit coupling, a Hubbard U or long-range dispersion forces. Here r²SCAN relaxes each crystal first and searches its magnetic orders. r²SCAN0 then relaxes it again on a coarser k-mesh, and its energy is corrected to the usual mesh by the change that r²SCAN shows between the two. In HSE06, where we tested it, that leaves an error of about 2 meV per atom in an insulator, and up to 20 in a metal. Where both functionals give a crystal no moments and a gap of over 0.15 eV, and r²SCAN shows that the coarser mesh displaces its structure, that is corrected in the same way.", "caveats": ["r²SCAN0 is meant for wide gaps. In our tests, those that it put under 5 eV were 0.8 eV too wide on average."]}, "structure": {"cell": {"a": 11.02, "b": 11.056, "c": 20.769, "beta": 97.69}, "sites": [["K", "8f", 0.0877, 0.1942, 0.081], ["K", "8f", 0.1724, 0.4315, 0.4188], ["Cu", "8f", 0.2504, 0.313, 0.2501], ["Ga", "4e", 0, 0.0573, 0.25], ["Ga", "4e", 0, 0.5686, 0.25], ["Ga", "8f", 0.0334, 0.1871, 0.8811], ["Ga", "8f", 0.2174, 0.4369, 0.62], ["Se", "8f", 0.0869, 0.3004, 0.5503], ["Se", "8f", 0.1004, 0.4363, 0.1817], ["Se", "8f", 0.1118, 0.0565, 0.6798], ["Se", "8f", 0.1345, 0.1898, 0.3183], ["Se", "8f", 0.1475, 0.3177, 0.82], ["Se", "8f", 0.188, 0.0736, 0.9498]], "relaxed_in": "r²SCAN0", "starting_structure": "a measured one from the Crystallography Open Database", "before_relaxation": {"space_group": "C2/c", "cell": {"a": 11.031, "b": 11.05, "c": 20.808, "beta": 97.71}, "sites": [["K", "8f", 0.0847, 0.1906, 0.0797], ["K", "8f", 0.1667, 0.4371, 0.4196], ["Cu", "8f", 0.2499, 0.3129, 0.2504], ["Ga", "4e", 0, 0.0569, 0.25], ["Ga", "4e", 0, 0.5678, 0.25], ["Ga", "8f", 0.0323, 0.1871, 0.8809], ["Ga", "8f", 0.2174, 0.4381, 0.6202], ["Se", "8f", 0.0854, 0.302, 0.5499], ["Se", "8f", 0.101, 0.4343, 0.1808], ["Se", "8f", 0.1129, 0.0582, 0.6795], ["Se", "8f", 0.1355, 0.1903, 0.3184], ["Se", "8f", 0.1479, 0.3168, 0.8204], ["Se", "8f", 0.1862, 0.0725, 0.9505]]}}, "values": {"volume_Å3_per_atom": 26.12, "density_g_per_cm3": 4.37, "formation_energy_eV_per_atom": -1.055, "band_gap_eV": 3.32, "least_direct_gap_eV": 3.32, "magnetic_order": "none"}, "measured": ["Measured at an unlisted temperature: a = 11.031 Å, b = 11.050 Å, c = 20.808 Å and β = 97.71° (Ma et al., Inorganic Chemistry, 2003; COD 4313156). The relaxed volume is 0.2% smaller. In the measured cell, the relaxed fractional coordinates put every atom within 0.10 Å of its measured place."], "notes_on_the_results": {"notes": ["Relaxed K₂CuGa₃Se₆: space group C2/c, 48 atoms in the primitive cell, 26.12 Å³ per atom, 4.37 g/cm³", "Neighbours: K1 and K2 have 7 Se at 3.33 to 3.68 Å [1 more Se at 4.22 to 4.23 Å]. Cu has 4 Se (2 at 2.43, 1 at 2.44 and 1 at 2.45 Å) [CuSe₄ tetrahedron, angles 106 to 114°]. Ga1, Ga2, Ga3 and Ga4 have 4 Se at 2.39 to 2.42 Å [GaSe₄ tetrahedron, angles 104 to 117°]. Se1 and Se6 have 2 Ga at 2.42 Å (107° apart) and 3 K at 3.33 to 3.68 Å. Se2, Se3, Se4 and Se5 have 2 Ga at 2.39 to 2.41 Å, 1 Cu at 2.43 to 2.45 Å and 2 K at 3.34 to 3.44 Å. The shortest Ga–Ga distance is 3.82 Å, Cu–Ga 3.84 Å, K–K 3.89 Å and K–Cu 3.94 Å.", "Formation energy: −1.055 eV per atom, from bcc K (space group Im-3m), fcc Cu (space group Fm-3m), α-Ga (space group Cmce) and trigonal Se (space group P3_121).", "Magnetism: no moments.", "r²SCAN had relaxed the crystal to 26.34 Å³ per atom.", "Band gap (r²SCAN0): 3.32 eV, direct, at Γ. On this structure r²SCAN's gap is 1.65 eV, and direct. r²SCAN0 is meant for wide gaps. In our tests, those that it put under 5 eV were 0.8 eV too wide on average."]}, "run_times": {"this_calculation": ["The learned potential PET-MAD, first guess at the structure, which DFT may not use (48 atoms): 14 s on 4 vCPUs (AMD EPYC).", "r²SCAN single point, 4 runs (48 atoms): from 23 s (9 k-points, spin-polarised) to 35 s (36 k-points) on 16 vCPUs (AMD EPYC), summing to 1.9 min.", "r²SCAN single point, 2 runs (48 atoms, 4 k-points): 21 to 27 s each on 4 vCPUs (AMD EPYC).", "r²SCAN relaxation, 3 runs (48 atoms): from 20 s (9 k-points, 6 steps) to 1.8 min (36 k-points, 5 steps) on 16 vCPUs, summing to 2.5 min.", "r²SCAN0 relaxation (48 atoms, 4 k-points, 5 steps): 94 s on 32 vCPUs (Intel Xeon).", "r²SCAN0 single point (48 atoms, 4 k-points): 34 s on 32 vCPUs (AMD EPYC).", "r²SCAN single point with band energies, 2 runs (48 atoms, 9 k-points): 29 s (bands at 19 k-points) and 34 s (bands at 32 k-points) on 16 vCPUs (AMD EPYC).", "r²SCAN0 single point with band energies (48 atoms, 9 k-points, bands at 2 k-points): 94 s on 32 vCPUs (AMD EPYC).", "Together these used 3.5 vCPU-hours."]}}